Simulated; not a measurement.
{"formula": "TmCuSn", "space_group": "P6_3/mmc", "property": "Seebeck coefficient against doping and temperature", "of": {"carriers": "holes"}, "method": {"name": "Boltzmann equation at a constant relaxation time, on HSE06's bands without spin–orbit coupling, as our own script fitted them to its levels and r²SCAN's", "program": "Our DFT code and BoltzTraP2 26.3.1", "known_error": "In our tests on five undoped semimetals at 300 K, it had the wrong sign in two, and missed the measured coefficients by 8 to 79 μV/K, while it gave another, Fe₂VAl, a false gap of about 1 eV. In later tests with our DFT code on ScAs and WSi₂, whose bands overlap by over 1 eV, it had the right signs, and missed their small coefficients by up to 7 μV/K. Our only test on a doped crystal whose bands overlap by over 0.1 eV in r²SCAN was Cu₃SbSe₄, which is really a semiconductor, and there it missed measured coefficients by up to 370 μV/K. Those tests were with spin–orbit coupling."}, "notes": ["Each mass is that of one parabolic band with as many holes and the same conductivity or Seebeck coefficient. Those are of the holes alone, and count the undoped crystal's own among them.", "The values without an axis are for grains of all orientations side by side.", "While one sign of carrier conducts, the coefficient depends on how the relaxation time changes with energy, and not on its length. The second set of values has scattering in proportion to the density of states, which in doped crystals missed measurements by more, nearly always falling short, and sometimes had the wrong sign. Among undoped semimetals it had the measured sign in CoSi, NbP, NbAs, TaAs and ScAs, but on r²SCAN's bands not in Fe₂VAl.", "Doping only moves the Fermi level in the static crystal's bands, which is crude at 10²¹ per cm³. Phonon drag and polarons are left out, and whether the crystal can be so doped or so heated isn't calculated.", "The remaining notes are on the crystal's structure and ground state.", "A real form can lie above another if it is made at high pressure or temperature. DFT can also misrank two forms, as r²SCAN puts rutile above anatase, and hcp Co above bcc.", "Tm is calculated as trivalent, with its 4f electrons held in the core, so their moment and levels are left out. Its PAW file is pslibrary's, regenerated with an added f projector that was set by agreement with VASP.", "The ground state's values with spin–orbit coupling are our DFT code's without it, plus the changes that VASP finds in r²SCAN, since our DFT code can't add it with our PAW files that hold 4f electrons in the core."], "caution": "Some of these results are doubtful; see the notes after them.", "values": {"net_doping_per_cm3": [1e+18, 1e+19, 1e+20, 1e+21], "seebeck_coefficient_microvolt_per_K": {"300 K": [-2, -2, -2, -3], "600 K": [-4, -4, -5, -6], "900 K": [-7, -7, -7, -7]}, "seebeck_coefficient_with_scattering_by_density_of_states_microvolt_per_K": {"300 K": [5, 5, 5, -1], "600 K": [7, 7, 7, -1], "900 K": [8, 8, 7, -1]}, "seebeck_coefficient_by_axis_microvolt_per_K": {"a": {"300 K": [-4, -4, -4, -6], "600 K": [-8, -8, -9, -11], "900 K": [-12, -13, -13, -15]}, "c": {"300 K": [8, 8, 8, 7], "600 K": [13, 13, 14, 14], "900 K": [17, 17, 18, 22]}}, "conductivity_over_relaxation_time_1e18_per_ohm_m_s": {"300 K": [270, 270, 270, 260], "600 K": [270, 270, 270, 260], "900 K": [270, 270, 270, 260]}, "conductivity_over_relaxation_time_by_axis_1e18_per_ohm_m_s": {"a": {"300 K": [330, 330, 330, 310], "600 K": [330, 330, 330, 310], "900 K": [330, 330, 330, 310]}, "c": {"300 K": [140, 140, 150, 160], "600 K": [150, 150, 150, 160], "900 K": [150, 150, 150, 160]}}, "undoped_seebeck_coefficient_microvolt_per_K": {"300 K": -2, "600 K": -4, "900 K": -7}, "undoped_seebeck_coefficient_with_scattering_by_density_of_states_microvolt_per_K": {"300 K": 5, "600 K": 7, "900 K": 8}, "undoped_seebeck_coefficient_by_axis_microvolt_per_K": {"a": {"300 K": -4, "600 K": -8, "900 K": -12}, "c": {"300 K": 8, "600 K": 13, "900 K": 17}}, "undoped_conductivity_over_relaxation_time_1e18_per_ohm_m_s": {"300 K": 270, "600 K": 270, "900 K": 270}, "undoped_conductivity_over_relaxation_time_by_axis_1e18_per_ohm_m_s": {"a": {"300 K": 330, "600 K": 330, "900 K": 330}, "c": {"300 K": 140, "600 K": 150, "900 K": 150}}, "undoped_carriers_of_each_sign_per_cm3": {"300 K": 1.6e+21, "600 K": 1.6e+21, "900 K": 1.6e+21}, "fermi_level_below_the_valence_band_top_eV": {"300 K": [1.09, 1.09, 1.1, 1.19], "600 K": [1.09, 1.09, 1.1, 1.19], "900 K": [1.09, 1.1, 1.1, 1.19]}, "conductivity_mass_in_electron_masses": {"300 K": [0.36, 0.36, 0.36, 0.39], "600 K": [0.36, 0.37, 0.37, 0.4], "900 K": [0.37, 0.38, 0.38, 0.41]}, "seebeck_mass_in_electron_masses": {"300 K": [0.7, 0.7, 0.7, 0.61], "600 K": [0.69, 0.69, 0.68, 0.62], "900 K": [0.67, 0.67, 0.67, 0.66]}, "overlap_of_these_bands_eV": 1.59}, "structure": {"cell": {"a": 4.448, "c": 7.311}, "sites": [["Tm", "2a", 0, 0, 0], ["Cu", "2c", "1/3", "2/3", 0.25], ["Sn", "2d", "1/3", "2/3", 0.75]], "relaxed_in": "r²SCAN", "starting_structure": "a calculated one from the Materials Project"}, "ground_state": {"method": "r²SCAN", "program": "our DFT code", "energy_above_hull_meV_per_atom": 87, "magnetic_order_without_4f_moments": "none"}, "notes_on_the_results": {"notes": ["The bands are r²SCAN's, corrected by a fit to HSE06's own levels at 58 k-points. Near the edges the fit misses a point that is left out of it by about 2 meV, on average.", "The bands have an overlap of 1.59 eV, against an overlap of 1.39 eV in r²SCAN. A narrow gap or an overlap can change much with the method, and these results with it. The 4f electrons of Tm are held in the core. That leaves out their moments, which would scatter the carriers, and their levels, which may lie in the gap and trap them.", "Within 0.3 eV of their top, the valence bands have maxima at a point near k = (0, 0, 0.15) (2 valleys, shared by 2 bands). Here k is in the reciprocal axes of the conventional cell. Valleys with a barrier of under 15 meV between them count as one.", "These bands leave out spin–orbit coupling, which our DFT code can't give with the PAW files that we made to hold 4f in the core. It would change the coefficient wherever it splits or moves a band's edge, and may well split the holes', which several bands share. In VASP's r²SCAN, the bands have an overlap of 1.38 eV with it, and an overlap of 1.37 eV without.", "BoltzTraP2 interpolated the bands from 714 k-points that symmetry leaves distinct, and misses further points in and around the overlap by about 9 meV.", "If the real crystal has a gap, even HSE06 may leave it too narrow or closed, since the structure was relaxed without one, which can move the bonds that set it.", "The undoped crystal's own electrons and holes change the coefficient by 10 μV/K or more up to 10²¹ per cm³ at 300 K, up to 10²¹ at 600 K and up to 10²¹ at 900 K, and the second set's often at heavier doping and lower temperature too. Those values, of which some even have their sign reversed, hang on the overlap, and on giving electrons and holes the same relaxation time.", "The undoped values hang on the overlap, and the coefficient above all on the assumption that electrons and holes have the same relaxation time. At 300, 600 and 900 K the two sets disagree even in its sign, so the bands alone don't settle it.", "No doping that was calculated gives the coefficient the carriers' own sign, so they have no power factor.", "The remaining notes are on the crystal's structure and ground state.", "The crystal lies 87 meV per atom above another structure of this formula, one built by analogy with a form of TmAuSn, in space group F-43m."]}, "run_times": {"this_property": ["Our DFT code, r²SCAN single point with band energies, 7 runs (6 atoms, 486 k-points): from 21 s (bands at 10 k-points) to 41 s (bands at 247 k-points) on 4 vCPUs (Intel Xeon), summing to 3.4 min.", "Gaussian-process model of a hybrid's correction to the bands, 3 runs: 2 s each on 4 vCPUs (AMD EPYC), summing to 6 s.", "Our DFT code, HSE06 single point with band energies, 2 runs (6 atoms, 75 k-points, light settings): 1.9 min (bands at 20 k-points) and 2.5 min (bands at 28 k-points) on 16 vCPUs (Intel Xeon).", "BoltzTraP2, band interpolation and Boltzmann transport (6 atoms, 11 bands, 714 irreducible k-points): 29 s on 4 vCPUs (AMD EPYC).", "BoltzTraP2, band interpolation and search for valleys (6 atoms, 11 bands, 714 irreducible k-points): 23 s on 4 vCPUs (AMD EPYC).", "Together these used 89 vCPU-minutes."]}}